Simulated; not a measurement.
{"series": "Ions by the loss of X from La(NEtMe)2X, in the gas", "what_changes": "the ligand X", "about": "These values are gathered from the members' own records, and the series may have further members that aren't given here. A pair of members is compared in the methods that have both. The methods disagree on it if two put it in opposite orders, each by more than any stated margin, and it's otherwise too close to tell if one is within that margin. Signs are counted likewise. A percentage is null where the mean size is within the margin. Agreement between methods doesn't show that they're right.", "quantities": [{"quantity": "the threshold at 0 K of dissociative attachment, with the electron on what is lost, in eV", "methods_and_checks": ["A threshold is the least energy that an electron has to bring for the parts at rest, with no barrier or resonance calculated, and a negative one means that the step gives out energy. Single points in PySCF, in a triple-zeta basis with diffuse functions (quadruple zeta for CCSD(T)), on ωB97X-D3(BJ) structures, with a shared spin–orbit shift and, unless the value is vertical, zero-point energy. A member may never have been made. Each ion has the lowest form that any start reached. Other isomers weren't searched for, and may lie lower. Thresholds of attachment aren't checked against measurements."], "members": [{"member": "e⁻ + LaH(NEtMe)2 → La(NEtMe)2 + H⁻ (X = H)", "note": "LaH(NEtMe)2 has 1 further La–H contact at a bonding distance (2.72 Å).", "ωB97M-V": 2.29, "PBE0-D3(BJ)": 2.23, "r²SCAN-D4": 2.17, "B2GP-PLYP-D3(BJ)": 2.32}, {"member": "e⁻ + La(NH2)(NEtMe)2 → La(NEtMe)2 + NH2⁻ (X = NH2, amido)", "ωB97M-V": 3.45, "PBE0-D3(BJ)": 3.35, "r²SCAN-D4": 3.29, "B2GP-PLYP-D3(BJ)": 3.36}, {"member": "e⁻ + La(NEtMe)2(OH) → La(NEtMe)2 + OH⁻ (X = OH, hydroxo)", "note": "La(NEtMe)2(OH) has 1 further La–C contact at a bonding distance (3.23 Å).", "ωB97M-V": 3.64, "PBE0-D3(BJ)": 3.48, "r²SCAN-D4": 3.48, "B2GP-PLYP-D3(BJ)": 3.49}], "agreement": {"margin": 0.05, "all methods": {"on_each_member's_sign": {"agree": 3, "disagree": 0}, "on_each_pair's_order": {"agree": 3, "disagree": 0}}, "PBE0-D3(BJ) against ωB97M-V": {"on_each_member's_sign": {"agree": 3, "disagree": 0}, "on_each_pair's_order": {"agree": 3, "disagree": 0}, "mean_difference": -0.107, "mean_absolute_difference_as_percent_of_the_mean_size": 3.4, "mean_absolute_difference_in_changes_between_members_as_percent_of_their_mean_size": 7.4}, "r²SCAN-D4 against ωB97M-V": {"on_each_member's_sign": {"agree": 3, "disagree": 0}, "on_each_pair's_order": {"agree": 3, "disagree": 0}, "mean_difference": -0.147, "mean_absolute_difference_as_percent_of_the_mean_size": 4.7, "mean_absolute_difference_in_changes_between_members_as_percent_of_their_mean_size": 3.0}, "B2GP-PLYP-D3(BJ) against ωB97M-V": {"on_each_member's_sign": {"agree": 3, "disagree": 0}, "on_each_pair's_order": {"agree": 3, "disagree": 0}, "mean_difference": -0.07, "mean_absolute_difference_as_percent_of_the_mean_size": 2.9, "mean_absolute_difference_in_changes_between_members_as_percent_of_their_mean_size": 13.3}}}, {"quantity": "the threshold at 0 K of dissociative ionisation, in eV", "methods_and_checks": ["A threshold is the least energy that an electron has to bring for the parts at rest, with no barrier or resonance calculated, and a negative one means that the step gives out energy. Single points in PySCF, in a triple-zeta basis with diffuse functions (quadruple zeta for CCSD(T)), on ωB97X-D3(BJ) structures, with a shared spin–orbit shift and, unless the value is vertical, zero-point energy. A member may never have been made. Each ion has the lowest form that any start reached. Other isomers weren't searched for, and may lie lower. The check that follows covers only the members that are marked as within it. On 16 measured thresholds of dissociative ionisation (of halomethanes, three hydrides and three carbonyls), ωB97M-V is off by a mean of 0.25 eV (2.1%), which passes the limit of 3% that was set beforehand, as do its trends."], "members": [{"member": "e⁻ + LaH(NEtMe)2 → La(NEtMe)2⁺ (rearranged) + H + 2 e⁻ (X = H)", "note": "LaH(NEtMe)2 has 1 further La–H contact at a bonding distance (2.72 Å). La(NEtMe)2⁺ has 2 new La–C contacts at a bonding distance (3.08 Å). So this value isn't comparable with an intact ion's.", "ωB97M-V": 7.41, "PBE0-D3(BJ)": 7.26, "r²SCAN-D4": 7.3, "B2GP-PLYP-D3(BJ)": 7.23}, {"member": "e⁻ + La(NH2)(NEtMe)2 → La(NEtMe)2⁺ (rearranged) + NH2 + 2 e⁻ (X = NH2, amido)", "note": "La(NEtMe)2⁺ has 2 new La–C contacts at a bonding distance (3.08 Å). So this value isn't comparable with an intact ion's.", "ωB97M-V": 8.47, "PBE0-D3(BJ)": 8.33, "r²SCAN-D4": 8.27, "B2GP-PLYP-D3(BJ)": 8.41}, {"member": "e⁻ + La(NEtMe)2(OH) → La(NEtMe)2⁺ (rearranged) + OH + 2 e⁻ (X = OH, hydroxo)", "note": "La(NEtMe)2(OH) has 1 further La–C contact at a bonding distance (3.23 Å). La(NEtMe)2⁺ has 2 new La–C contacts at a bonding distance (3.08 Å). So this value isn't comparable with an intact ion's.", "ωB97M-V": 9.7, "PBE0-D3(BJ)": 9.5, "r²SCAN-D4": 9.54, "B2GP-PLYP-D3(BJ)": 9.63}], "agreement": {"margin": 0.05, "all methods": {"on_each_member's_sign": {"agree": 3, "disagree": 0}, "on_each_pair's_order": {"agree": 3, "disagree": 0}}, "PBE0-D3(BJ) against ωB97M-V": {"on_each_member's_sign": {"agree": 3, "disagree": 0}, "on_each_pair's_order": {"agree": 3, "disagree": 0}, "mean_difference": -0.163, "mean_absolute_difference_as_percent_of_the_mean_size": 1.9, "mean_absolute_difference_in_changes_between_members_as_percent_of_their_mean_size": 2.6}, "r²SCAN-D4 against ωB97M-V": {"on_each_member's_sign": {"agree": 3, "disagree": 0}, "on_each_pair's_order": {"agree": 3, "disagree": 0}, "mean_difference": -0.157, "mean_absolute_difference_as_percent_of_the_mean_size": 1.8, "mean_absolute_difference_in_changes_between_members_as_percent_of_their_mean_size": 3.9}, "B2GP-PLYP-D3(BJ) against ωB97M-V": {"on_each_member's_sign": {"agree": 3, "disagree": 0}, "on_each_pair's_order": {"agree": 3, "disagree": 0}, "mean_difference": -0.103, "mean_absolute_difference_as_percent_of_the_mean_size": 1.2, "mean_absolute_difference_in_changes_between_members_as_percent_of_their_mean_size": 5.2}}}, {"quantity": "the threshold at 0 K of dissociative attachment, with the electron on what remains, in eV", "methods_and_checks": ["A threshold is the least energy that an electron has to bring for the parts at rest, with no barrier or resonance calculated, and a negative one means that the step gives out energy. Single points in PySCF, in a triple-zeta basis with diffuse functions (quadruple zeta for CCSD(T)), on ωB97X-D3(BJ) structures, with a shared spin–orbit shift and, unless the value is vertical, zero-point energy. A member may never have been made. Each ion has the lowest form that any start reached. Other isomers weren't searched for, and may lie lower. Thresholds of attachment aren't checked against measurements."], "members": [{"member": "e⁻ + LaH(NEtMe)2 → La(NEtMe)2⁻ + H (X = H)", "note": "LaH(NEtMe)2 has 1 further La–H contact at a bonding distance (2.72 Å).", "ωB97M-V": 2.44, "PBE0-D3(BJ)": 2.3, "r²SCAN-D4": 2.39, "B2GP-PLYP-D3(BJ)": 2.26}, {"member": "e⁻ + La(NH2)(NEtMe)2 → La(NEtMe)2⁻ + NH2 (X = NH2, amido)", "ωB97M-V": 3.51, "PBE0-D3(BJ)": 3.37, "r²SCAN-D4": 3.36, "B2GP-PLYP-D3(BJ)": 3.44}, {"member": "e⁻ + La(NEtMe)2(OH) → La(NEtMe)2⁻ + OH (X = OH, hydroxo)", "note": "La(NEtMe)2(OH) has 1 further La–C contact at a bonding distance (3.23 Å).", "ωB97M-V": 4.73, "PBE0-D3(BJ)": 4.54, "r²SCAN-D4": 4.63, "B2GP-PLYP-D3(BJ)": 4.67}], "agreement": {"margin": 0.05, "all methods": {"on_each_member's_sign": {"agree": 3, "disagree": 0}, "on_each_pair's_order": {"agree": 3, "disagree": 0}}, "PBE0-D3(BJ) against ωB97M-V": {"on_each_member's_sign": {"agree": 3, "disagree": 0}, "on_each_pair's_order": {"agree": 3, "disagree": 0}, "mean_difference": -0.157, "mean_absolute_difference_as_percent_of_the_mean_size": 4.4, "mean_absolute_difference_in_changes_between_members_as_percent_of_their_mean_size": 2.2}, "r²SCAN-D4 against ωB97M-V": {"on_each_member's_sign": {"agree": 3, "disagree": 0}, "on_each_pair's_order": {"agree": 3, "disagree": 0}, "mean_difference": -0.1, "mean_absolute_difference_as_percent_of_the_mean_size": 2.8, "mean_absolute_difference_in_changes_between_members_as_percent_of_their_mean_size": 4.4}, "B2GP-PLYP-D3(BJ) against ωB97M-V": {"on_each_member's_sign": {"agree": 3, "disagree": 0}, "on_each_pair's_order": {"agree": 3, "disagree": 0}, "mean_difference": -0.103, "mean_absolute_difference_as_percent_of_the_mean_size": 2.9, "mean_absolute_difference_in_changes_between_members_as_percent_of_their_mean_size": 5.2}}}]}